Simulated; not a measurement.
{"formula": "V32N3", "space_group": "P2/m", "property": "plasma frequency and Fermi velocity", "method": {"name": "r²SCAN", "program": "The DFT code and BoltzTraP2 26.3.1", "known_error": "In our tests on 28 metals, its plasma frequencies missed the measured ones by 13% in the median and were mostly too high, most of all in the magnets Fe and FeSn, at 1.7 and 2.6 times the measured."}, "notes": ["BoltzTraP2 interpolated the bands from 7169 irreducible k-points. The sums over the Fermi surface are at 300 K, without spin–orbit coupling. The plasma frequency is Drude's, unscreened. All electrons are taken to have one mean free path λ, which isn't calculated. Correlations that make electrons heavier are left out."], "structure": {"cell": {"a": 8.626, "b": 2.963, "c": 17.244, "beta": 90.81}, "sites": [["V", "2m", 0.1098, 0, 0.8118], ["V", "2m", 0.1166, 0, 0.3166], ["V", "2m", 0.1283, 0, 0.5645], ["V", "2m", 0.1594, 0, 0.0791], ["V", "2m", 0.3709, 0, 0.445], ["V", "2m", 0.3716, 0, 0.9421], ["V", "2m", 0.3785, 0, 0.6901], ["V", "2m", 0.3924, 0, 0.1951], ["V", "2n", 0.1106, 0.5, 0.9432], ["V", "2n", 0.1165, 0.5, 0.4423], ["V", "2n", 0.12, 0.5, 0.6861], ["V", "2n", 0.1297, 0.5, 0.1938], ["V", "2n", 0.337, 0.5, 0.826], ["V", "2n", 0.3516, 0.5, 0.3298], ["V", "2n", 0.373, 0.5, 0.5609], ["V", "2n", 0.387, 0.5, 0.0639], ["N", "1a", 0, 0, 0], ["N", "2n", 0.4928, 0.5, 0.7481]], "relaxed_in": "r²SCAN", "starting_structure": "a calculated one from the Materials Project"}, "values": {"plasma_frequency_eV": 3.58, "rms_fermi_velocity_1e5_m_per_s": 2.39, "resistivity_times_mean_free_path_1e-16_ohm_m2": 9.75, "lowest_plasma_frequency_eV": 2.27, "highest_plasma_frequency_eV": 5.27, "resistivity_times_mean_free_path_along_best_axis_1e-16_ohm_m2": 4.66, "resistivity_times_mean_free_path_along_worst_axis_1e-16_ohm_m2": 22.3}, "ground_state": {"method": "r²SCAN", "program": "dft", "energy_above_hull_meV_per_atom": 6, "magnetic_order": "none"}, "notes_on_the_results": {"notes": ["The plasma frequency is 5.27 eV along b, 2.36 at 10° from a and 2.27 at 10° from the normal to the ab plane, with a root mean square of 3.58. On their own k-mesh, these sums have 1.08 states per eV and atom at the Fermi level.", "The resistivity times λ is 4.66 × 10⁻¹⁶ Ω m² along b, 20.7 at 11° from a and 22.3 at 11° from the normal to the ab plane, with a harmonic mean of 9.75."]}, "run_times": {"this_property": ["r²SCAN single point with band energies, 31 runs (35 atoms, 120 k-points): from 52 s (bands at 56 k-points) to 6.6 min (bands at 492 k-points) on 16 vCPUs (Intel Xeon), summing to 2.2 h.", "BoltzTraP2, band interpolation and Boltzmann transport, 5 runs (35 atoms, 38 bands): from 5 s (56 irreducible k-points) to 47 s (2,608 irreducible k-points) on 4 vCPUs (Intel Xeon), summing to 73 s.", "BoltzTraP2, band interpolation and Boltzmann transport (35 atoms, 38 bands, 7,169 irreducible k-points): 2.3 min on 32 vCPUs (Intel Xeon).", "Together these used 36 vCPU-hours."]}}